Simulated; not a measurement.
{"film": "amorphous In–Ga–Zn oxide (In:Ga:Zn = 2:2:1)", "defect": "one added H", "method": "Plane-wave PAW DFT in VASP 6.6.1, with the potentials In_d, Ga_d_GW, Zn, O and H, at 450 eV, in a periodic amorphous cell of about 72 metal atoms, made self-consistent at the one k-point (¼, ¼, ¼). Each run begins with a rough one in PBEsol, which in a charged cell gives a BRMIX warning, as it starts from neutral atoms. Every run is a single point at a structure that r²SCAN relaxed in our DFT code, in a cell that a learned potential had quenched. A defect's structure is a minimum from a search about one site. It needn't be the lowest there, nor its charge the stable one. The cell has one defect for about 100 O, and a uniform background cancels any charge. Its O are matched to the perfect film's by the least movement, which also names any vacant site, and a distance from the defect is from the nearest of that site and its H. r²SCAN and LAK are meta-GGAs, and HSE06 is a screened hybrid. A quadrupole coupling, as NMR sees it, is C_Q = eQV_zz/h, where V_zz is the largest principal value in size of the electric field gradient at the nucleus, with the atoms at rest and no spin. η is that tensor's asymmetry, from 0 to 1, and near 1 the sign of C_Q means little. Q is 2.85783 for ²H, −25.58 for ¹⁷O, 772 for ¹¹⁵In, 107 for ⁷¹Ga and 122 for ⁶⁷Zn, in mb (Pyykkö, Mol. Phys. 116, 1328, 2018), the last good to 8%. The cores are frozen, so their polarisation is left out. The atoms described are any H, any hydroxyl's O, the nearest metal to any H on metal and, where electrons are trapped, the nearby metal or pair of metals whose spheres gain most s electrons in r²SCAN. Beside an H, those must also match the metals that hold the electrons in our DFT code. If that leaves no O or no metal, the most changed one is added, which is that within 4 Å whose 1s level the defect moves most, up or down. In, Ga and Zn count as bonded to O within 2.65, 2.35 and 2.5 Å, and to H within 2.45, 2.2 and 2.25, and H to O within 1.3.", "film's_making": "The film is modelled by 8 cubic, periodic and stoichiometric cells of 168 atoms, with no surface and no hydrogen of their own. A learned potential cooled each from a melt, at 10 K/ps from 1,900 to 700 K, at no pressure. r²SCAN relaxed the cells to zero pressure, though a cube keeps a shear stress of about 1 GPa, and aged them: it put a vacancy (neutral, and +2) or a proton at each O, or a hydride beside each metal atom, relaxed, undid that and relaxed again, and kept any form that was over 0.04 eV lower with no O–O or metal–metal bond. A wider search can still find lower ones. A sputtered or ALD film isn't made so, and its structure may differ.", "known_errors": "Against PySCF's r²SCAN with all electrons in 11 small molecules, the gradients at In, Ga and Zn were on average 10 to 12% too small with the usual potentials, and 2 to 4% with semicore ones, which free the next s and p shells. With either they were about 4% too small at O, and 3% too large at H. In four cells of amorphous InGaZnO₄, semicore potentials raised In's by 10%, Ga's by 9% and Zn's by 4%. No value here is corrected for that. In five defects' cells with the usual potentials, a cutoff of 600 eV or four k-points moved an element's in r²SCAN by under 1% on average. No larger cell was tried, and no second code has repeated a film.", "lab_check": "Against seven measured couplings of Zn, Ga and O in crystalline oxides and hydroxides, r²SCAN's median miss was 20%, which misses our bar of 15%, LAK's 20% and HSE06's 18%. r²SCAN's were 20 to 26% too small at three Ga, 43% at the one Zn, and up to 17% too large at three O. With semicore potentials, which we tried afterwards, its median miss was 18%. We found none at In or H, or in a film.", "series": "Quadrupole couplings: added H atoms in amorphous In–Ga–Zn oxide (In:Ga:Zn = 2:2:1)", "cell": {"name": "cell 5, site 70", "atoms_with_no_defect": "In28 Ga28 Zn14 O98", "side_Å": 12.82, "film's_density_g/cm³": 5.88}, "charge": "−1", "hydrogen_is": "a hydroxyl", "atoms_within_4_Å_of_the_defect_or_described_below,_by_their_numbers_in_this_cell,_xyz_in_Å": "H 168: 0.00 0.00 0.00; O 70: -0.46 -0.84 0.24; O 74: 0.85 1.36 -0.99; Zn 63: -0.88 -1.69 -1.57; In 16: -1.76 -0.35 1.96; In 14: 2.72 0.35 -0.57; Ga 33: -0.21 2.86 -0.35; Zn 57: 0.26 -2.58 1.40; O 119: 2.45 0.84 1.45; O 135: -0.88 -0.29 -2.94; O 86: -1.53 1.68 2.10; O 88: -2.05 2.21 -0.90; O 112: -0.12 -1.31 2.89; In 8: 0.87 0.88 -3.10; O 150: 0.68 -2.67 -2.15; Zn 64: -2.36 0.97 -2.49; O 113: 2.51 -0.45 -2.59; O 161: -2.63 -2.25 -1.15; In 3: 1.89 -0.36 3.13; O 103: -3.60 0.06 0.93; O 148: 2.14 -2.43 1.99; O 132: -0.37 -3.87 0.10; O 140: 3.50 -1.63 -0.55; Zn 59: -0.61 4.08 1.80", "about_this_form": ["In r²SCAN this form's highest filled level lies over the conduction edge or within 0.3 eV of it, so in a larger cell the band may take its electrons.", "The perfect film here is a lower form of the cell, to which the search for this defect led.", "Its H is bonded as at charge +1, and metals nearby trap the two further electrons. Except in Ga-rich films with no In, such forms nearly always lie over their site's form at +1 in HSE06, even with the Fermi level at the conduction edge.", "The film doesn't go back once this defect is undone, so its changes include a lasting rearrangement."], "nuclei": [{"nucleus": "²H of atom 168", "is": "a hydroxyl's H", "neighbours_(and_how_many_O_each_metal_has)": "nearest O at 0.986 and 1.88 Å; its O has Zn at 2.05 Å (4 O), In at 2.21 Å (5 O), Zn at 2.21 Å (5 O)", "C_Q_MHz": {"r²SCAN": 0.235, "LAK": 0.234, "HSE06": 0.235}, "η": {"r²SCAN": 0.05, "LAK": 0.05, "HSE06": 0.05}}, {"nucleus": "¹⁷O of atom 70", "is": "a hydroxyl's O", "neighbours_(and_how_many_O_each_metal_has)": "Zn at 2.05 Å (4 O), In at 2.21 Å (5 O), Zn at 2.21 Å (5 O); H at 0.986 Å", "from_the_defect_Å": 0.99, "in_the_perfect_film": "Zn at 1.91 Å (4 O), Zn at 1.95 Å (5 O), In at 2.05 Å (5 O)", "moved_from_there_Å": 0.21, "in_the_perfect_film_in_r²SCAN": {"C_Q_MHz": -4.11, "η": 0.87}, "C_Q_MHz": {"r²SCAN": -5.45, "LAK": -5.67, "HSE06": -5.51}, "η": {"r²SCAN": 0.7, "LAK": 0.62, "HSE06": 0.73}}, {"nucleus": "⁷¹Ga of atom 33", "is": "a metal with a share of the trapped electrons", "neighbours": "O at 1.95, 2.03 and 2.03 Å; nearest metal Zn at 2.50 Å", "from_the_defect_Å": 2.89, "in_the_perfect_film": "O at 1.79, 1.83, 1.93 and 1.94 Å; nearest metal Zn at 3.09 Å", "moved_from_there_Å": 0.39, "s_electrons_gained_in_r²SCAN": 0.17, "in_the_perfect_film_in_r²SCAN": {"C_Q_MHz": 23.6, "η": 0.55}, "C_Q_MHz": {"r²SCAN": -22.3, "LAK": -23.9, "HSE06": -23.7}, "η": {"r²SCAN": 0.81, "LAK": 0.76, "HSE06": 0.77}}, {"nucleus": "⁶⁷Zn of atom 59", "is": "a metal with a share of the trapped electrons", "neighbours": "O at 2.03, 2.10 and 2.18 Å; nearest metal Ga at 2.50 Å", "from_the_defect_Å": 4.5, "in_the_perfect_film": "O at 1.92, 2.01, 2.06 and 2.08 Å; nearest metal Ga at 2.98 Å", "moved_from_there_Å": 0.21, "s_electrons_gained_in_r²SCAN": 0.05, "in_the_perfect_film_in_r²SCAN": {"C_Q_MHz": 15.5, "η": 0.79}, "C_Q_MHz": {"r²SCAN": 16.3, "LAK": 17.0, "HSE06": 17.2}, "η": {"r²SCAN": 0.51, "LAK": 0.54, "HSE06": 0.53}}], "other_atoms_within_4_Å": {"columns": "the atom (and its neighbours), its distance from the defect in Å, C_Q in MHz in the perfect film in r²SCAN, the same here in r²SCAN, LAK and HSE06, and η here in r²SCAN", "rows": ["O 74 (In2Ga) 1.88 5.28 -4.10 -3.88 -4.23 0.93", "Zn 63 (4 O) 2.47 17.1 -20.2 -20.4 -21.0 0.67", "In 16 (5 O) 2.66 -266 -161 -159 -169 0.51", "In 14 (5 O) 2.80 219 198 195 210 0.89", "Zn 57 (5 O) 2.95 27.3 -26.4 -26.9 -27.3 0.64", "O 119 (In3) 2.97 5.98 5.99 5.53 6.31 0.43", "O 135 (In2Zn2) 3.08 -3.20 -2.55 -2.49 2.61 1.00", "O 86 (In2Ga, was InGaZn) 3.09 5.60 -3.26 -3.08 -3.47 0.95", "O 88 (In2GaZn) 3.15 -2.38 1.17 1.10 1.15 0.79", "O 112 (In3Zn) 3.17 3.35 2.58 2.44 2.73 0.86", "In 8 (6 O) 3.34 88 146 145 154 0.54", "O 150 (Ga2Zn) 3.50 4.06 3.99 3.77 4.13 0.43", "Zn 64 (4 O) 3.57 -20.2 -11.7 -11.8 -12.1 0.81", "O 113 (In3Ga) 3.63 -2.57 -2.87 -2.67 -3.04 0.70", "O 161 (In2Zn) 3.65 4.67 4.66 4.28 4.90 0.12", "In 3 (6 O) 3.67 126 -88 -88 -93 0.87", "O 103 (In4) 3.72 -2.20 -1.70 -1.57 -1.80 0.54", "O 148 (InGaZn2) 3.80 -2.18 -2.10 -2.02 -2.21 0.52", "O 132 (InGa2Zn) 3.89 -1.17 -1.52 -1.50 -1.46 0.34", "O 140 (InGa3) 3.90 2.29 2.21 2.14 2.27 0.42"]}, "run_times": ["r²SCAN ground state, with core levels and field gradients, in VASP, 2 runs (168 to 169 atoms): 749 to 1,105 s each on 16 vCPUs (Intel Xeon).", "LAK ground state, with core levels and field gradients, in VASP (169 atoms): 1,014 s on 16 vCPUs (AMD EPYC).", "HSE06 ground state, with core levels and field gradients, in VASP (169 atoms): 3,346 s on 16 vCPUs (AMD EPYC)."]}